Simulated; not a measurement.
{"formula": "W2RuIr5", "space_group": "Amm2", "property": "electric field gradients and quadrupole couplings", "method": {"name": "r²SCAN", "program": "dft", "known_error": "These runs use's own PAW data, which differ from the ground state's."}, "notes": ["The gradients are for atoms at rest. Vzz is the tensor's principal value of largest size. A coupling is the size of eQVzz/h, for the isotope's tabulated quadrupole moment Q (Stone, IAEA, INDC(NDS)-0833, 2021). A site's number counts its element's sites in the structure's order.", "Spin–orbit coupling is left out, which can move the gradients at and beside W and Ir. In our tests it moved some heavy elements' by next to nothing, and Bi's in Bi₂Se₃ by over half.", "We haven't compared a gradient at W1 and W2 with measurement, so the known error doesn't cover it."], "caution": "Some of these results are doubtful; see the notes after them.", "values": {"sites": {"W1": {"Vzz_1e21_V_per_m2": -6.77, "asymmetry": 0.03}, "W2": {"Vzz_1e21_V_per_m2": -7.44, "asymmetry": 0.09}, "Ru": {"Vzz_1e21_V_per_m2": -3.44, "asymmetry": 0.34, "isotope": "101Ru", "quadrupole_coupling_size_MHz": 38.3, "highest_NQR_line_MHz": 11.2}, "Ir1": {"Vzz_1e21_V_per_m2": -6.79, "asymmetry": 0.16, "Vzz_axis": "along a", "isotope": "191Ir", "quadrupole_coupling_size_MHz": 134, "highest_NQR_line_MHz": 67.3}, "Ir2": {"Vzz_1e21_V_per_m2": -5.11, "asymmetry": 0.7, "Vzz_axis": "along a", "isotope": "191Ir", "quadrupole_coupling_size_MHz": 101, "highest_NQR_line_MHz": 54.4}, "Ir3": {"Vzz_1e21_V_per_m2": -8.04, "asymmetry": 0.35, "Vzz_axis": "along a", "isotope": "191Ir", "quadrupole_coupling_size_MHz": 159, "highest_NQR_line_MHz": 81.0}}}, "structure": {"cell": {"a": 4.384, "b": 5.488, "c": 9.545}, "sites": [["W", "2a", 0, 0, 0], ["W", "2b", 0.5, 0, 0.3353], ["Ru", "2a", 0, 0, 0.5006], ["Ir", "2b", 0.5, 0, 0.8332], ["Ir", "4d", 0, 0.2497, 0.7501], ["Ir", "4e", 0.5, 0.2486, 0.5832]], "relaxed_in": "r²SCAN", "starting_structure": "a calculated one from the Open Quantum Materials Database"}, "ground_state": {"method": "r²SCAN", "program": "dft", "energy_above_hull_meV_per_atom": 0, "magnetic_order": "none"}, "notes_on_the_results": {"notes": ["By Löwdin's projections in the DFT code, Ir1's d orbitals hold 7.86 electrons, and dxy + dx²−y² − (dxz + dyz)/2 − dz² is +0.02, with z along the axis of Vzz; Ir2's d orbitals hold 7.86 electrons, and dxy + dx²−y² − (dxz + dyz)/2 − dz² is +0.02, with z along the axis of Vzz; Ir3's d orbitals hold 7.85 electrons, and dxy + dx²−y² − (dxz + dyz)/2 − dz² is +0.01, with z along the axis of Vzz. These counts move charge from anions to cations, so they compare only between sites with like neighbours, and to about 0.03 electron. A positive imbalance makes Vzz more positive, but uneven p orbitals, which aren't counted, often outweigh it.", "The gradient at Ir1, Ir2 and Ir3 is less sure than the known error says.", "At W1, W2 and Ru, a coarser mesh of k-points may change the gradient by up to a quarter, or by 0.04 × 10²¹ V/m² where it is small."]}, "run_times": {"this_property": ["r²SCAN single point with electric field gradients (8 atoms, 3,510 k-points): 6.8 min on 4 vCPUs (Intel Xeon).", "r²SCAN single point with electric field gradients on a coarser k-mesh as a check (8 atoms, 1,728 k-points): 2.2 min on 4 vCPUs (Intel Xeon).", "r²SCAN single point (8 atoms, 768 k-points): 51 s on 4 vCPUs (AMD EPYC).", "Together these used 40 vCPU-minutes."]}}